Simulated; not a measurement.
{"formula": "Bi2CuMnO6", "space_group": "C2", "property": "magnetic ground state among collinear orders", "method": {"name": "r²SCAN+U (U = 1.7 eV on Mn)", "program": "dft", "known_error": "On oxides and halides with a U in our tests, it told rightly whether a magnet has a net moment or is an antiferromagnet in 158 of 184, missed measured ordered moments by 0.3 μB on average, and gave an order to 10 of 11 that really have none. Its competing phases and elements may have used one too. Put on one zero, their energies agreed within 0.13 meV per atom in nine of ten, but about one magnetic run in fifty ended in another state."}, "notes": ["The moments are spins alone, and a site's is that within a sphere whose radius is about 0.4 of its atom's shortest bond.", "A label such as O1 counts that element's sites, in the structure's order.", "The values with spin–orbit coupling rest on a further run, with no atom moved and the spins started along c. All the others leave it out.", "r²SCAN binds monovalent Cu in oxides too weakly against divalent Cu and the metal, by about 0.1 eV for each Cu atom in our test against measurement. So it makes Cu₂O unstable against CuO and Cu, though the real one is stable."], "caution": "Some of these results are doubtful; see the notes after them.", "values": {"magnetic_order": "ferromagnetic", "kind_of_order_is_decided_in_this_method": false, "net_moment_μB_per_formula_unit": 4.0, "magnetisation_T": 0.39, "site_moments_μB": {"Cu": 0.61, "Mn": 2.7, "O1": 0.05, "O2": 0.05}, "with_spin_orbit": {"sizes_of_spin_moments_μB": {"Cu": 0.61, "Mn": 2.7}, "net_spin_moment_μB_per_formula_unit": 3.99}, "without_it_on_the_same_k_points": {"sizes_of_spin_moments_μB": {"Cu": 0.61, "Mn": 2.7}, "net_spin_moment_μB_per_formula_unit": 4.0}, "list_of_orders": [{"order": "spins opposed in half of the Cu–Mn pairs at 3.66 Å, half at 4.57 Å and none of the Cu–Cu pairs at 5.07 Å", "energy_meV_per_magnetic_atom": -4.9}, {"order": "spins opposed in half of the Cu–Mn pairs at 3.66 Å, half at 4.57 Å and all of the Cu–Cu pairs at 5.07 Å", "energy_meV_per_magnetic_atom": -3.0}, {"order": "spins opposed in none of the Cu–Mn pairs at 3.66 Å, all at 4.57 Å and none of the Cu–Cu pairs at 5.07 Å", "energy_meV_per_magnetic_atom": -1.0}, {"order": "parallel spins", "energy_meV_per_magnetic_atom": 0}, {"order": "Cu opposed to Mn (spins opposed in all of the Cu–Mn pairs at 3.66 Å, all at 4.57 Å and none of the Cu–Cu pairs at 5.07 Å)", "energy_meV_per_magnetic_atom": 4.3}]}, "structure": {"cell": {"a": 9.785, "b": 5.374, "c": 5.328, "beta": 121.11}, "sites": [["Bi", "4c", 0.2491, 0, 0.7263], ["Cu", "2a", 0, 0.0452, 0], ["Mn", "2b", 0, 0.5547, 0.5], ["O", "4c", 0.0532, 0.3079, 0.2998], ["O", "4c", 0.0569, 0.804, 0.3089], ["O", "4c", 0.218, 0.5826, 0.8008]], "relaxed_in": "r²SCAN+U (U = 1.7 eV on Mn)", "starting_structure": "a calculated one from the Alexandria database"}, "ground_state": {"method": "r²SCAN+U", "program": "dft", "energy_above_hull_meV_per_atom": 71}, "notes_on_the_results": {"notes": ["By their coarse meshes of k-points, the list's energies can be several meV off.", "The crystal's relaxation began in space group C2/m with 10 atoms in the primitive cell, and didn't keep that symmetry.", "The magnetic order is undecided, since an order that lay near or below parallel spins in rougher runs has no final run on this structure. The values are for the lowest that has one. The pairs that O bridges at over 140° are Cu–O–Mn at 3.75 to 4.19 Å (151 to 154°).", "This is the lowest state found from ten collinear starts. The list's distances and energies, per Cu or Mn atom, are from rougher runs with fewer k-points, on the structure to which parallel spins first relaxed. With the two compared states relaxed and with the full k-points, the best other state lies 4.8 meV per Cu or Mn atom higher. The list leaves out further states, from +2.8 up.", "Parallel spins gain 19.2 meV per Cu or Mn atom by a distortion that changes the crystal's symmetry, to which an opposed order led.", "Another order, which lay 3.0 meV per Cu or Mn atom below parallel spins in the rougher runs, has no final run on this state's structure. So their lead may be smaller.", "The crystal has moments on Cu, which has no U, and in our tests on such compounds the gap in r²SCAN+U was typically a third of HSE06's."]}}